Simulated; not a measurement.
{"formula": "Y3Sb2As", "space_group": "I4/mmm", "property": "band gap", "method": {"name": "HSE06, without phonons or spin–orbit coupling, but for the values that name the coupling", "program": "dft", "known_error": "In our tests HSE06 closed several narrow gaps, of up to 0.3 eV, and an optical one of 0.75 eV. A zero can also be false where the real crystal has a lower symmetry."}, "values": {"band_gap_eV": 0.0, "band_gap_with_spin_orbit_eV": 0.0}, "structure": {"cell": {"a": 4.291, "c": 18.162}, "sites": [["Y", "2a", 0, 0, 0], ["Y", "4e", 0, 0, 0.3405], ["Sb", "4e", 0, 0, 0.168], ["As", "2b", 0, 0, 0.5]], "relaxed_in": "r²SCAN+rVV10", "starting_structure": "a calculated one from the Alexandria database"}, "ground_state": {"method": "r²SCAN+rVV10", "program": "dft", "energy_above_hull_meV_per_atom": 34, "band_gap_eV": 0.0, "band_gap_with_spin_orbit_eV": 0.0, "magnetic_order": "none"}, "notes_on_the_results": {"notes": ["When HSE06 is made self-consistent with spin–orbit coupling, there is still no gap."]}, "run_times": {"this_property": ["HSE06 single point with band energies (6 atoms, 147 k-points, bands at 3 k-points): 18 s on 16 vCPUs (AMD EPYC).", "r²SCAN+SOC single point with band energies (6 atoms, 243 k-points, with a search for the band edges over many further k-points): 11 s on 16 vCPUs (AMD EPYC).", "HSE06+SOC single point with band energies (6 atoms, 147 k-points, bands at 3 k-points): 2.3 min on 16 vCPUs (AMD EPYC).", "r²SCAN single point, 2 runs (6 atoms): 5 s (64 k-points) and 10 s (512 k-points) on 4 vCPUs (AMD EPYC).", "r²SCAN single point with band energies (6 atoms, 243 k-points, bands at 127 k-points): 11 s on 4 vCPUs (AMD EPYC).", "Together these used 47 vCPU-minutes."]}}